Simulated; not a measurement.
{"formula": "Mg5Au6Ga", "space_group": "Immm", "property": "plasma frequency and Fermi velocity", "method": {"name": "r²SCAN", "program": "The DFT code and BoltzTraP2 26.3.1", "known_error": "In our tests on 28 metals, its plasma frequencies missed the measured ones by 13% in the median and were mostly too high, most of all in the magnets Fe and FeSn, at 1.7 and 2.6 times the measured."}, "notes": ["BoltzTraP2 interpolated the bands from 1173 irreducible k-points. The sums over the Fermi surface are at 300 K, without spin–orbit coupling. The plasma frequency is Drude's, unscreened. All electrons are taken to have one mean free path λ, which isn't calculated. Correlations that make electrons heavier are left out."], "values": {"plasma_frequency_eV": 7.07, "rms_fermi_velocity_1e5_m_per_s": 11.4, "resistivity_times_mean_free_path_1e-16_ohm_m2": 11.6, "lowest_plasma_frequency_eV": 6.69, "highest_plasma_frequency_eV": 7.4, "resistivity_times_mean_free_path_along_best_axis_1e-16_ohm_m2": 10.7, "resistivity_times_mean_free_path_along_worst_axis_1e-16_ohm_m2": 13.1}, "structure": {"cell": {"a": 4.569, "b": 6.642, "c": 13.703}, "sites": [["Mg", "2a", 0, 0, 0], ["Mg", "4i", 0, 0, 0.3279], ["Mg", "4j", 0.5, 0, 0.1647], ["Au", "4h", 0, 0.2413, 0.5], ["Au", "8l", 0, 0.2561, 0.1637], ["Ga", "2d", 0.5, 0, 0.5]], "relaxed_in": "r²SCAN", "starting_structure": "a calculated one from the Alexandria database"}, "ground_state": {"method": "r²SCAN", "program": "dft", "energy_above_hull_meV_per_atom": 19, "magnetic_order": "none"}, "notes_on_the_results": {"notes": ["The plasma frequency is 7.40 eV along b, 7.10 along a and 6.69 along c, with a root mean square of 7.07. On their own k-mesh, these sums have 0.26 states per eV and atom at the Fermi level.", "The resistivity times λ is 10.7 × 10⁻¹⁶ Ω m² along b, 11.3 along a and 13.1 along c, with a harmonic mean of 11.6."]}, "run_times": {"this_property": ["r²SCAN single point with band energies, 8 runs (12 atoms, 192 k-points): from 9 s (bands at 66 k-points) to 27 s (bands at 320 k-points) on 16 vCPUs, summing to 2.7 min.", "BoltzTraP2, band interpolation and Boltzmann transport, 4 runs (12 atoms, 9 bands): from 16 s (66 irreducible k-points) to 24 s (1,173 irreducible k-points) on 4 vCPUs (AMD EPYC), summing to 76 s.", "Together these used 48 vCPU-minutes."]}}